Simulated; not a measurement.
{"formula": "Sr6PdAu2", "space_group": "Pnnm", "property": "orbital make-up of the electronic states", "method": {"name": "r²SCAN, with Löwdin's projections of the states", "program": "our DFT code", "known_error": "In our tests on 61 crystals, our DFT code and VASP agreed within 0.05 eV on a centre and 1 point on a share nine times in ten, but another choice of orbitals often changes a share by 10 to 60% of itself, and typically moves a centre by 0.1 eV, or by 0.3 for an early metal's d and 0.7 for a metal's p."}, "notes": ["Our DFT code projects the states on free atoms' orbitals, made orthogonal by Löwdin's method, and our own script averages over energy, so counts and shares are approximate.", "A shell's centre is the mean energy of the middle 80% of its filled states, over all its element's atoms, and its marks are the means around their 10% and 90% points. Its count includes its share of the bonds, so a formally empty shell has one too.", "Energies are from the Fermi level, and states are counted down to −12 eV. A shell may have gaps between its marks, so its centre is a mean and needn't be a level. Weight in a distant band can pull a mark far out, and the centre too.", "Densities of states are of both spins, and are converged to about 5%, except beside narrow peaks and in dips. Those at the Fermi level are averaged over about 0.1 eV, so beside a steep edge they take in its tail.", "The rest of the states lies in shells that aren't named, such as most elements' outer s, or in no orbital, as between the atoms. Most metals' empty p shells aren't projected on, so their neighbours' counts and shares take in part of that weight.", "The empty d shell of Sr is projected on for the shares, and not for the counts.", "The d shell of Sr is wide enough to take in part of the neighbours' states, so its weight at the Fermi level can be too high.", "These states are calculated without spin–orbit coupling, which would split Au 5d."], "structure": {"cell": {"a": 7.247, "b": 7.706, "c": 13.226}, "sites": [["Sr", "4g", 0.2289, 0.3298, 0], ["Sr", "8h", 0.2406, 0.8354, 0.1619], ["Pd", "2a", 0, 0, 0], ["Au", "4f", 0, 0.5, 0.1763]], "relaxed_in": "r²SCAN", "starting_structure": "a calculated one from the Alexandria database"}, "values": {"filled_shells": {"Pd 4d": {"electrons_per_atom": 9.8, "centre_eV": -2.87, "lower_mark_eV": -2.9, "upper_mark_eV": -2.8}, "Au 5d": {"electrons_per_atom": 9.9, "centre_eV": -4.85, "lower_mark_eV": -5.0, "upper_mark_eV": -4.8}}, "states_at_the_fermi_level_per_eV_per_atom": 0.38, "mean_states_per_eV_per_atom_in_ranges_from_the_fermi_level": {"−1.5 to 0 eV": 0.53, "−0.3 to 0 eV": 0.53, "0 to 0.3 eV": 0.5, "0 to 1.5 eV": 0.98}, "shares_at_the_fermi_level_percent": {"Sr 4d": 62, "Pd 4d": 1, "Au 5d": 1, "the rest": 37}, "states_at_the_fermi_level_per_eV_per_atom_of_its_element": {"Sr 4d": 0.35, "Pd 4d": 0.029, "Au 5d": 0.01}}, "ground_state": {"method": "r²SCAN", "program": "our DFT code", "energy_above_hull_meV_per_atom": 16, "magnetic_order": "none"}, "notes_on_the_results": {"notes": ["Within 1.5 eV of the Fermi level the density of states, per eV and atom and averaged over about 0.1 eV, is highest (1.30) at +0.95 eV. Within 1.5 eV of the Fermi level it is lowest (0.23) at −1.40 eV."]}, "run_times": {"this_property": ["Our DFT code, r²SCAN single point with density of states, 2 runs (18 atoms, 75 k-points, 405-point k-mesh for the density of states): 68 s each on 16 vCPUs (AMD EPYC).", "Of these, the runs added for the analysis of the shells (methods run: r²SCAN) used 18 vCPU-minutes.", "Of these, the runs added for the analysis of the Fermi level (methods run: r²SCAN) used 18 vCPU-minutes.", "A calculation may also rest on runs that weren't added for it."]}}